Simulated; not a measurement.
{"formula": "Sr2GeO4", "space_group": "P2_1/c", "property": "point defect", "of": {"defect": "V on Ge's site"}, "method": {"name": "r²SCAN supercell at one k-point, searched from several starting structures in PBEsol, relaxed in VASP, given its energies by single points in our DFT code, corrected for its size, and set against HSE06's band edges, with VASP's changes of energy in a larger supercell of 252 atoms", "program": "VASP 6.6.1 for the supercells' structures, with our DFT code for their energies, our DFT code for the band edges and the permittivity, and pydefect 0.10.1 for the correction", "known_error": "Twenty-nine levels of Ti to Cu, nearly all in tetrahedral semiconductors, were 0.2 eV from measured ones on average, but both in gaps of over 3.5 eV were 0.8 too high; formation energies were 0.5 eV off for Schottky and Frenkel pairs, nearly all in halides, and a like calculation of neutral oxygen vacancies was 0.8 eV off; those tests had no larger supercell. All those tests but the oxygen vacancies' had VASP's energies for the supercells, and not our DFT code's. The cells weren't relaxed again in our DFT code, which would usually change the energies only slightly. A capture's relaxation and emission peak are more sensitive to that."}, "notes": ["Charges from +1 to −1 were calculated, in a supercell of 112 atoms whose images lie 12.3 Å apart. There, at one mean-value k-point, away from Γ, VASP relaxed 19 defect structures with PBEsol, and then, with r²SCAN, the best at each charge that the defect held. A relaxation stops, often at its first step in the second functional, once it is predicted to gain under 4 meV more in the first or 8 meV in the second, and that gain is counted. One that runs out of steps may have up to 50 meV left. The size correction (after Kumagai and Oba) uses a static permittivity of 11.3 to 13.6 by axis.", "The remaining notes are on the crystal's structure and ground state.", "The gap in r²SCAN is typically 20 to 30% too narrow, by our tests."], "caution": "Some of these results are doubtful; see the notes after them.", "values": {"host_band_gap_eV": 5.52, "stable_charges": [1, 0, -1], "transition_levels": [{"charges": "+1/0", "above_valence_band_eV": 4.04, "below_conduction_band_eV": 1.48}, {"charges": "0/-1", "above_valence_band_eV": 4.88, "below_conduction_band_eV": 0.64}], "formation_energy_with_fermi_level_at_valence_band_top_eV": {"+1": -3.63, "0": 0.4, "-1": 5.28}, "formation_energy_with_fermi_level_in_mid_gap_eV": -0.88, "growth_for_these_energies": {"favours_the_defect": "most", "chemical_potentials_from_elements_at_0_K_eV": {"V": -2.25, "Ge": 0.0}, "in_equilibrium_with": ["elemental Ge", "solid SrO from the Materials Project", "solid Sr₃V₂O₈ from the Materials Project"]}, "unpaired_electrons": {"+1": 0, "0": 1, "-1": 2}, "capture_of_a_carrier": {"charge_before": 0, "captures": "hole", "zero_phonon_line_eV": 4.04, "relaxation_energy_eV": 1.24, "mean_phonon_energy_meV": 77, "huang_rhys_factor": 16.2, "classical_barrier_to_nonradiative_capture_eV": 1.57, "emission_peak_if_radiative_eV": 2.8, "emission_width_at_300_K_eV": 0.77}}, "structure": {"cell": {"a": 5.843, "b": 7.218, "c": 11.095, "beta": 116.92}, "sites": [["Sr", "4e", 0.0193, 0.0028, 0.3002], ["Sr", "4e", 0.2994, 0.6535, 0.571], ["Ge", "4e", 0.347, 0.217, 0.5821], ["O", "4e", 0.1437, 0.1693, 0.1379], ["O", "4e", 0.2653, 0.1709, 0.9253], ["O", "4e", 0.2754, 0.5176, 0.061], ["O", "4e", 0.3268, 0.7472, 0.3081]], "relaxed_in": "r²SCAN", "starting_structure": "a calculated one from the Materials Project"}, "ground_state": {"method": "r²SCAN", "program": "our DFT code", "energy_above_hull_meV_per_atom": 0, "magnetic_order": "none"}, "notes_on_the_results": {"notes": ["Aligned by the mean electrostatic potential, HSE06's valence-band top lies 0.80 eV below r²SCAN's, and its conduction-band bottom 0.21 eV above r²SCAN's, whose gap is 4.51 eV with the supercell's settings. Unless it is said below, a deep level stays put while those edges move, so its depth changes by that edge's shift.", "The formation energies and levels are from single points in our DFT code with r²SCAN, at the same k-point, on the structures that VASP relaxed: the perfect cell's and the defect's at charges of +1, 0 and −1. The elements' energies are our DFT code's too, as the chemical potentials are. The structures, the spins, the orbitals that decide which states count, the changes in the larger supercell and the relaxation that follows a capture are VASP's. So are r²SCAN's own gap and band edges above, and the energy by which the perfect crystal traps a carrier, which therefore compares only roughly with the energies here.", "With r²SCAN, VASP also relaxed the states that are stable or nearly so in a larger supercell, of 252 atoms whose images lie 15.6 Å apart, and corrected them likewise. That changed their energies by 0.00 eV at +1, 0.00 eV at 0 and −0.01 eV at −1. The results include those changes, while the structures, the relaxation that follows a capture and any other state's energy are the first cell's. Counting from the valence-band top, the first cell alone gave (+1/0) at 4.04 eV; (0/−1) at 4.88 eV.", "At a charge of +1, it has 4 O at 1.70 to 1.73 Å, where Ge had 4 O at 1.73 to 1.78 Å. At a charge of 0, with one unpaired electron and 96% of the atoms' spin on one V, it has 4 O at 1.76 to 1.82 Å, where Ge had 4 O at 1.73 to 1.78 Å. At a charge of −1, with two unpaired electrons and 95% of the atoms' spin on one V, it has 4 O at 1.82 to 1.94 Å, where Ge had 4 O at 1.73 to 1.78 Å.", "At a charge of 0 the defect can capture a hole from the valence-band top, which frees 4.04 eV. The atoms then move, by 2.5 amu^½ Å in mass-weighted distance, and give 1.24 eV to phonons, so the emission peaks at 2.80 eV. Of that relaxation, 0.38 eV is the correction for the cell's size, mostly for the ions' polarisation beyond it. The motion and its forces are only those within the cell. By the forces that set off that motion, the phonons' mean energy is 77 meV, and so the Huang–Rhys factor is 16. That makes the band 0.73 eV wide at half its height in the cold, and 0.77 eV at 300 K. The two states' parabolas cross 1.6 eV up, which is the classical barrier to capture without light. Any error in HSE06's gap passes into these energies. Stiff modes rule the phonons' mean energy, so the Huang–Rhys factor is a lower bound. This isn't the light of a transition within V's own d or f shells, which wasn't calculated. The hole is taken from its band's edge, though by this method it first traps itself in this crystal, by 1.14 eV, which would lower the zero-phonon line by as much. In our tests in GaN, this method's emission peaks were 0.15 to 0.9 eV too low.", "At a charge of −1 at least one starting structure didn't settle, or rearranged the whole cell, and is left out. Where V has a partly filled d or f shell, its levels are less sure, since r²SCAN misplaces such a shell.", "O₂ is taken as no richer than at 1000 K and 1 bar, and all else is at 0 K. With the Fermi level less than 3.63 eV above the valence-band top, or less than 0.24 eV below the conduction-band bottom, its energy is below zero, so it would form until it had pushed the Fermi level back.", "Only the nearest neighbours are listed, so longer bonds may be left out. HSE06 often makes so wide a gap too narrow, by a few tenths of an eV or, in the widest, by over 2 eV, so levels may lie further from one edge or both than is given, and one just inside the true gap may be missed. The edges' error also passes into the formation energies of charged states, and of those with a shallow or localised carrier.", "Another form of this crystal is 1 meV per atom lower, so this one may be unstable to a distortion that this supercell can't hold."]}, "run_times": {"this_property": ["Our DFT code, r²SCAN single point, 5 runs: from 16 s (28 atoms, 24 k-points) to 3.0 min (112 atoms, 1 k-point, spin-polarised) on 4 vCPUs, summing to 8.0 min.", "Our DFT code, HSE06 single point with band energies (28 atoms, 18 k-points, bands at 7 k-points): 3.9 min on 16 vCPUs (AMD EPYC).", "Our DFT code, r²SCAN single point with band energies (28 atoms, 48 k-points, bands at 4 k-points): 10 s on 16 vCPUs (AMD EPYC).", "Our DFT code, r²SCAN DFPT Γ-point phonons, permittivity and Born charges with their ground state (28 atoms, 24 k-points, further k-points of its own for the field's response): 3.1 min on 4 vCPUs (Intel Xeon 6975P-C).", "pydefect, finite-size charge corrections, 20 runs: 2 to 3 s each on 4 vCPUs, summing to 44 s.", "Its runs, timed or not, include those on the perfect crystal, and any on an element, but not those behind its hull of competing phases."]}}